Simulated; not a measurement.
{"formula": "C3H7O2N", "space_group": "P-1", "property": "electric field gradients and quadrupole couplings", "method": {"name": "r²SCAN+rVV10", "program": "dft", "known_error": "In our tests on 74 crystals, 83 quadrupole couplings of various elements lay typically 10% from the measured ones, and within 25% four times in five, though small ones can be far off."}, "notes": ["The gradients are for atoms at rest. Vzz is the tensor's principal value of largest size. A coupling is the size of eQVzz/h, for the isotope's tabulated quadrupole moment Q (Stone, IAEA, INDC(NDS)-0833, 2021). A site's number counts its element's sites in the structure's order.", "Our tests had no ²H, and no ¹⁴N in a molecule. Where water or a CH₃, NH₃ or NH₄ group turns, a measured coupling is an average, and can be far smaller.", "The remaining notes are on the crystal's structure and ground state.", "In a crystal of molecules, the gap in r²SCAN+rVV10 was typically 35 to 45% narrower than by G₀W₀ in our tests."], "caution": "Some of these results are doubtful; see the notes after them.", "structure": {"cell": {"a": 4.925, "b": 7.042, "c": 7.027, "alpha": 79.57, "beta": 72.49, "gamma": 77.51}, "sites": [["C", "2i", 0.0402, 0.2712, 0.3417], ["C", "2i", 0.0755, 0.2159, 0.8589], ["C", "2i", 0.173, 0.4075, 0.7622], ["H", "2i", -0.082, 0.2315, 0.0049], ["H", "2i", -0.0228, 0.1606, 0.7647], ["H", "2i", 0.2655, 0.0134, 0.4296], ["H", "2i", 0.2744, 0.4622, 0.855], ["H", "2i", 0.2613, 0.1073, 0.8823], ["H", "2i", 0.3252, 0.3965, 0.6138], ["H", "2i", 0.4692, 0.2007, 0.3275], ["O", "2i", 0.0837, 0.4525, 0.2583], ["O", "2i", 0.2023, 0.7754, 0.5977], ["N", "2i", 0.2857, 0.1473, 0.3481]], "relaxed_in": "r²SCAN+rVV10", "starting_structure": "a measured one from the Crystallography Open Database"}, "values": {"sites": {"C1": {"Vzz_1e21_V_per_m2": 2.5, "asymmetry": 0.93}, "C2": {"Vzz_1e21_V_per_m2": 0.64, "asymmetry": 0.15}, "C3": {"Vzz_1e21_V_per_m2": 5.08, "asymmetry": 0.12}, "H1": {"Vzz_1e21_V_per_m2": 2.81, "asymmetry": 0.03, "isotope": "2H", "quadrupole_coupling_size_MHz": 0.194, "highest_NQR_line_MHz": 0.147}, "H2": {"Vzz_1e21_V_per_m2": 2.81, "asymmetry": 0.03, "isotope": "2H", "quadrupole_coupling_size_MHz": 0.194, "highest_NQR_line_MHz": 0.147}, "H3": {"Vzz_1e21_V_per_m2": 3.11, "asymmetry": 0.2, "isotope": "2H", "quadrupole_coupling_size_MHz": 0.215, "highest_NQR_line_MHz": 0.172}, "H4": {"Vzz_1e21_V_per_m2": 2.67, "asymmetry": 0.09, "isotope": "2H", "quadrupole_coupling_size_MHz": 0.185, "highest_NQR_line_MHz": 0.143}, "H5": {"Vzz_1e21_V_per_m2": 2.8, "asymmetry": 0.03, "isotope": "2H", "quadrupole_coupling_size_MHz": 0.193, "highest_NQR_line_MHz": 0.147}, "H6": {"Vzz_1e21_V_per_m2": 2.66, "asymmetry": 0.07, "isotope": "2H", "quadrupole_coupling_size_MHz": 0.184, "highest_NQR_line_MHz": 0.141}, "H7": {"Vzz_1e21_V_per_m2": 3.33, "asymmetry": 0.17, "isotope": "2H", "quadrupole_coupling_size_MHz": 0.23, "highest_NQR_line_MHz": 0.182}, "O1": {"Vzz_1e21_V_per_m2": 15.9, "asymmetry": 0.56, "isotope": "17O", "quadrupole_coupling_size_MHz": 9.85, "highest_NQR_line_MHz": 2.8}, "O2": {"Vzz_1e21_V_per_m2": -12.4, "asymmetry": 0.76, "isotope": "17O", "quadrupole_coupling_size_MHz": 7.66, "highest_NQR_line_MHz": 2.11}, "N": {"Vzz_1e21_V_per_m2": -7.37, "asymmetry": 0.37, "Vzz_axis": "at 82° to the line to its nearest atom, an H", "isotope": "14N", "quadrupole_coupling_size_MHz": 3.64, "highest_NQR_line_MHz": 3.07}}}, "ground_state": {"method": "r²SCAN+rVV10", "program": "dft", "energy_above_hull_meV_per_atom": 107, "magnetic_order": "none"}, "notes_on_the_results": {"notes": ["By Löwdin's projections, N's p orbital along the axis of Vzz holds 1.67 electrons, and the two across it 1.29 each on average. These counts move charge from anions to cations, so they compare only between sites with like neighbours, and to about 0.03 electron. In our tests such counts followed large changes of a gradient, but not always those of about 10%.", "Where the asymmetry is near 1, Vzz's sign and axis say little.", "The remaining notes are on the crystal's structure and ground state.", "Its volume ends 13% smaller and its cell's c ends 9% shorter than in the measured structure from which it began. The calculation leaves out thermal and zero-point expansion.", "Another structure of this formula, a measured one (COD 4501605) in space group Pna2_1, made of separate C₃H₇O₂N molecules whose atoms are bonded differently, lies 32 meV per atom below the crystal."]}, "run_times": {"this_property": ["r²SCAN+rVV10 single point with electric field gradients (26 atoms, 192 k-points): 12 s on 16 vCPUs (AMD EPYC).", "r²SCAN+rVV10 single point (26 atoms, 192 k-points): 16 s on 16 vCPUs (Intel Xeon).", "Together these used 7.5 vCPU-minutes."]}}